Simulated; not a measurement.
{"formula": "Rb2TcCl2F4", "space_group": "C2/m", "property": "refractive index and optical absorption", "method": {"name": "r²SCAN by independent particles, moved to HSE06's gap, without excitons, local fields, phonons or spin–orbit coupling", "program": "dft", "known_error": "We have no test on magnets, and in our tests on 54 other crystals with direct gaps over 1.2 eV, it missed the refractive index measured below the gap by 3% on average."}, "notes": ["In a magnet one shift for all transitions is crude, and those within an ion's own shell, which colour many such crystals, are missing.", "The onsets share the error of HSE06's gap. In our one test on a magnet of a 4d or 5d metal HSE06's gap was about 2 eV wider than the measured one, and in 44 magnetic insulators of 3d metals it missed by 0.7 eV on average.", "The remaining notes are on the crystal's structure and ground state.", "r²SCAN can choose the wrong magnetic order, or give one to a crystal that really has none."], "caution": "The crystal's structure or ground state is in some doubt; see the notes after the results.", "structure": {"cell": {"a": 11.886, "b": 6.275, "c": 5.114, "beta": 92.88}, "sites": [["Rb", "4i", 0.3632, 0, 0.3296], ["Tc", "2a", 0, 0, 0], ["Cl", "4i", 0.1793, 0, 0.8146], ["F", "8j", 0.0529, 0.2267, 0.2342]], "relaxed_in": "r²SCAN", "starting_structure": "a calculated one from the Alexandria database"}, "values": {"refractive_index_at_long_wavelengths": 1.63, "electronic_permittivity": 2.66, "refractive_index_at_589_nm": 1.65, "refractive_index_at_589_nm_by_polarisation": {"at 25° from c": 1.58, "along b": 1.61, "at 22° from a": 1.76}, "birefringence_at_long_wavelengths": 0.158, "birefringence_at_589_nm": 0.177, "abbe_number": 39, "onset_of_direct_absorption_at_1_per_μm_eV": 4.25, "onset_above_band_gap_eV": 0.36, "onset_of_direct_absorption_at_10_per_μm_eV": 5.73, "direct_absorption_at_589_nm_per_μm": 0, "efficiency_of_an_ideal_solar_cell_0.5_μm_thick_by_direct_absorption_percent": 0.0}, "ground_state": {"method": "r²SCAN", "program": "dft", "energy_above_hull_meV_per_atom": 46, "magnetic_order": "antiferromagnetic"}, "notes_on_the_results": {"notes": ["Every transition is moved up by 1.58 eV, which makes the least direct gap 3.91 eV, as in HSE06. The band gap in HSE06 is 3.89 eV, and without phonons nothing is absorbed between the two.", "The transition across r²SCAN's least direct gap is forbidden or nearly so: its Kane energy 2|p|²/m is under 0.01 eV. No transition at that point up to 3.0 eV higher has a mean Kane energy of 1 eV.", "Direct absorption that is under 1 per μm, but can still matter in a thick piece, begins at the least direct gap of 3.91 eV.", "Some polarisation reaches 1 per μm at 3.91 eV, and each has done so by 4.24 eV. But they don't all reach it at once until 5.75 eV.", "Up to 11 eV, the mean ε₂, smoothed by 0.1 eV, has 7 peaks, of which the lowest in energy and the most prominent are 0.18 at 4.3 eV, 4.5 at 7.0 eV, 4.3 at 7.7 eV and 2.6 at 10.1 eV.", "The remaining notes are on the crystal's structure and ground state.", "Without a U, the gap in r²SCAN of a compound with moments on an open d shell can be several times too narrow."]}, "run_times": {"this_property": ["HSE06 single point with band energies (18 atoms, 24 k-points, bands at 4 k-points, spin-polarised): 59 s on 16 vCPUs (Intel Xeon).", "r²SCAN single point with independent-particle optics (18 atoms, 128 k-points, 64-point k-mesh for the optics, 158 bands, k·p interpolation between the k-points, spin-polarised): 77 s on 16 vCPUs (Intel Xeon).", "r²SCAN single point with independent-particle optics (18 atoms, 128 k-points, 1 k-point for the optics, 40 empty bands, spin-polarised): 43 s on 16 vCPUs (Intel Xeon).", "Together these used 48 vCPU-minutes."]}}